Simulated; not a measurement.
{"formula": "HfIrCu4", "space_group": "F-43m", "property": "plasma frequency and Fermi velocity", "method": {"name": "r²SCAN", "program": "The DFT code and BoltzTraP2 26.3.1", "known_error": "In our tests on 28 metals, its plasma frequencies missed the measured ones by 13% in the median and were mostly too high, most of all in the magnets Fe and FeSn, at 1.7 and 2.6 times the measured."}, "notes": ["BoltzTraP2 interpolated the bands from 104 irreducible k-points. The sums over the Fermi surface are at 300 K, without spin–orbit coupling. The plasma frequency is Drude's, unscreened. All electrons are taken to have one mean free path λ, which isn't calculated. Correlations that make electrons heavier are left out."], "values": {"plasma_frequency_eV": 3.54, "rms_fermi_velocity_1e5_m_per_s": 2.72, "resistivity_times_mean_free_path_1e-16_ohm_m2": 11.4}, "structure": {"cell": {"a": 6.792}, "sites": [["Hf", "4a", 0, 0, 0], ["Ir", "4c", 0.25, 0.25, 0.25], ["Cu", "16e", 0.6245, 0.6245, 0.6245]], "relaxed_in": "r²SCAN", "starting_structure": "a calculated one from the Alexandria database"}, "ground_state": {"method": "r²SCAN", "program": "dft", "energy_above_hull_meV_per_atom": 53, "magnetic_order": "none"}, "notes_on_the_results": {"notes": ["On their own k-mesh, these sums have 0.85 states per eV and atom at the Fermi level."]}, "run_times": {"this_property": ["r²SCAN single point with band energies, 3 runs (6 atoms, 8×8×8 k-mesh): from 13 s (bands at 45 k-points) to 40 s (bands at 320 k-points) on 4 vCPUs (AMD EPYC), summing to 70 s.", "BoltzTraP2, band interpolation and Boltzmann transport, 2 runs (6 atoms, 4 bands): 5 s (45 irreducible k-points) and 5 s (104 irreducible k-points) on 4 vCPUs (AMD EPYC).", "Together these used 5.3 vCPU-minutes."]}}